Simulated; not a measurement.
{"formula": "InSe", "space_group": "C2/m", "property": "Seebeck coefficient against doping and temperature", "of": {"carriers": "electrons"}, "method": {"name": "Boltzmann equation at a constant relaxation time, on HSE06's bands with spin–orbit coupling, as our own script fitted them to its levels and r²SCAN's", "program": "The DFT code and BoltzTraP2 26.3.1"}, "notes": ["BoltzTraP2 interpolated the bands from 627 k-points that symmetry leaves distinct, and misses further points near the edges by about 1 meV.", "Each mass is that of one parabolic band with as many electrons and the same conductivity or Seebeck coefficient.", "The values without an axis are for grains of all orientations side by side. In so low a symmetry the axes are the conductivity's principal ones, which are found anew at each doping and temperature.", "While one sign of carrier conducts, the coefficient depends on how the relaxation time changes with energy, and not on its length. The second set of values has scattering in proportion to the density of states, which in doped crystals missed measurements by more, nearly always falling short, and sometimes had the wrong sign.", "Doping only moves the Fermi level in the static crystal's bands, which is crude at 10²¹ per cm³. Phonon drag and polarons are left out, and whether the crystal can be so doped or so heated isn't calculated.", "The remaining notes are on the crystal's structure and ground state.", "The gap in r²SCAN+rVV10 is typically 20 to 30% too narrow, by our tests."], "caution": "Some of these results are doubtful; see the notes after them.", "values": {"net_doping_per_cm3": [1e+18, 1e+19, 1e+20, 1e+21], "seebeck_coefficient_microvolt_per_K": {"300 K": [-412, -224, -89, -49], "600 K": [-530, -336, -170, -87], "900 K": [-616, -420, -241, -118]}, "seebeck_coefficient_with_scattering_by_density_of_states_microvolt_per_K": {"300 K": [-348, -163, -41, -20], "600 K": [-445, -251, -87, -26], "900 K": [-509, -313, -134, -39]}, "seebeck_coefficient_by_axis_microvolt_per_K": {"best conducting": {"300 K": [-406, -217, -78, -56], "600 K": [-517, -322, -160, -96], "900 K": [-607, -412, -237, -128]}, "second": {"300 K": [-420, -234, -101, -40], "600 K": [-546, -352, -181, -74], "900 K": [-623, -426, -242, -105]}, "third": {"300 K": [-425, -238, -102, -46], "600 K": [-552, -357, -186, -82], "900 K": [-632, -435, -251, -113]}}, "conductivity_over_relaxation_time_1e18_per_ohm_m_s": {"300 K": [0.11, 1.1, 10, 84], "600 K": [0.1, 1.0, 9.9, 82], "900 K": [0.097, 0.96, 9.3, 80]}, "conductivity_over_relaxation_time_by_axis_1e18_per_ohm_m_s": {"best conducting": {"300 K": [0.21, 2.0, 17, 130], "600 K": [0.18, 1.8, 16, 130], "900 K": [0.16, 1.6, 15, 130]}, "second": {"300 K": [0.078, 0.78, 8.4, 71], "600 K": [0.081, 0.82, 8.4, 69], "900 K": [0.08, 0.8, 8.0, 66]}, "third": {"300 K": [0.047, 0.48, 5.4, 51], "600 K": [0.052, 0.52, 5.4, 50], "900 K": [0.052, 0.53, 5.3, 47]}}, "undoped_seebeck_coefficient_microvolt_per_K": {"900 K": -206}, "undoped_seebeck_coefficient_with_scattering_by_density_of_states_microvolt_per_K": {"900 K": -268}, "undoped_seebeck_coefficient_by_axis_microvolt_per_K": {"best conducting": {"900 K": -201}, "second": {"900 K": -145}, "third": {"900 K": -294}}, "undoped_conductivity_over_relaxation_time_1e18_per_ohm_m_s": {"900 K": 0.00053}, "undoped_conductivity_over_relaxation_time_by_axis_1e18_per_ohm_m_s": {"best conducting": {"900 K": 0.00076}, "second": {"900 K": 0.00046}, "third": {"900 K": 0.00036}}, "undoped_carriers_of_each_sign_per_cm3": {"900 K": 3200000000000000.0}, "fermi_level_above_the_conduction_band_bottom_eV": {"300 K": [-0.06, 0.01, 0.13, 0.38], "600 K": [-0.18, -0.05, 0.1, 0.37], "900 K": [-0.33, -0.15, 0.06, 0.35]}, "conductivity_mass_in_electron_masses": {"300 K": [0.26, 0.26, 0.27, 0.34], "600 K": [0.27, 0.27, 0.28, 0.34], "900 K": [0.29, 0.29, 0.3, 0.35]}, "seebeck_mass_in_electron_masses": {"300 K": [0.53, 0.55, 0.67, 1.7], "600 K": [0.67, 0.68, 0.8, 1.5], "900 K": [0.86, 0.87, 0.98, 1.5]}, "highest_power_factor_over_relaxation_time_1e10_W_per_m_K2_s": {"300 K": 20, "600 K": 63, "900 K": 110}, "doping_at_that_power_factor_per_cm3": {"300 K": 1e+21, "600 K": 1e+21, "900 K": 1e+21}, "seebeck_coefficient_at_that_power_factor_microvolt_per_K": {"300 K": -50, "600 K": -87, "900 K": -118}, "with_a_coefficient_of_at_least_100_microvolt_per_K": {"highest_power_factor_over_relaxation_time_1e10_W_per_m_K2_s": {"300 K": 8.0, "600 K": 57}, "doping_at_that_power_factor_per_cm3": {"300 K": 7e+19, "600 K": 7e+20}, "seebeck_coefficient_at_that_power_factor_microvolt_per_K": {"300 K": -102, "600 K": -101}}, "gap_of_these_bands_eV": 1.57}, "structure": {"cell": {"a": 11.752, "b": 4.106, "c": 4.711, "beta": 110.35}, "sites": [["In", "4i", 0.1131, 0, 0.4644], ["Se", "4i", 0.3424, 0, 0.8506]], "relaxed_in": "r²SCAN+rVV10", "starting_structure": "a calculated one from the Materials Project"}, "ground_state": {"method": "r²SCAN+rVV10", "program": "dft", "energy_above_hull_meV_per_atom": 14, "magnetic_order": "none"}, "notes_on_the_results": {"notes": ["The bands are r²SCAN's, corrected by a fit to HSE06's own levels at 69 k-points. Near the edges the fit misses a point that is left out of it by about 2 meV, on average.", "The bands have a gap of 1.57 eV, against a gap of 1.29 eV in r²SCAN with spin–orbit coupling.", "Within 0.3 eV of their bottom, the conduction bands have minima at a point near k = (0.79, 0, −0.04) (2 valleys) and at the zone-boundary point k = (0, 0, 0.5) (one valley, 0.08 eV higher). Here k is in the reciprocal axes of the conventional cell. Valleys with a barrier of under 15 meV between them count as one.", "The undoped values hang on the gap, and the coefficient above all on the assumption that electrons and holes have the same relaxation time. At 900 K they hold only for a perfect crystal, since a real one's defects can outnumber so few carriers. At 300 and 600 K the gap is too wide for the sums to give them.", "The highest power factor is sought among the dopings of 10¹⁷ to 10²¹ per cm³ that give the coefficient the carriers' own sign, and leave the Fermi level within 0.5 eV of the gap. At 600 and 900 K it is still rising at one of those limits. At 300 and 600 K its coefficient is under 100 μV/K in size, so the carriers' own conduction of heat would leave a poor thermoelectric.", "The remaining notes are on the crystal's structure and ground state.", "The crystal lies 14 meV per atom above another structure of this formula, one from the Materials Project in space group R3m."], "on_the_method": {"known_error": "In our only tests with gaps over 1 eV in r²SCAN, on three oxides and TiCoSb, whose gaps reach 2.2 eV, it fell short of all 14 measured coefficients, typically by a third."}}, "run_times": {"this_property": ["r²SCAN single point, 2 runs (4 atoms): 6 s (100 k-points) and 10 s (360 k-points) on 4 vCPUs (AMD EPYC).", "r²SCAN single point with band energies, 4 runs (4 atoms, 100 k-points): from 6 s (bands at 11 k-points) to 10 s (bands at 156 k-points) on 4 vCPUs (AMD EPYC), summing to 31 s.", "r²SCAN+SOC single point with band energies, 5 runs (4 atoms, 100 k-points): from 9 s (bands at 104 k-points) to 13 s (bands at 132 k-points) on 16 vCPUs (AMD EPYC), summing to 54 s.", "r²SCAN+SOC single point with band energies, 3 runs (4 atoms, 100 k-points): from 14 s (bands at 21 k-points) to 26 s (bands at 15 k-points) on 4 vCPUs, summing to 57 s.", "Gaussian-process model of a hybrid's correction to the bands, 3 runs: 1 to 2 s each on 4 vCPUs, summing to 4 s.", "HSE06+SOC single point with band energies, 2 runs (4 atoms, 60 k-points, light settings): 50 s (bands at 20 k-points) and 62 s (bands at 28 k-points) on 16 vCPUs (AMD EPYC).", "BoltzTraP2, band interpolation and Boltzmann transport (4 atoms, 4 bands, 627 irreducible k-points): 8 s on 4 vCPUs (Intel Xeon).", "BoltzTraP2, band interpolation and search for valleys (4 atoms, 4 bands, 627 irreducible k-points): 5 s on 4 vCPUs (Intel Xeon).", "Together these used 52 vCPU-minutes."]}}